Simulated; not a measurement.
{"formula": "Rb10Au4S", "space_group": "R-3m", "property": "Bader charges", "method": {"name": "r²SCAN, with Bader's analysis of the density", "program": "our DFT code", "known_error": "In our tests on over 100 crystals, our DFT code's and VASP's mean charges of an element differed by 0.01 e in the median, and by about 0.3 e at most, in perchlorates, where our DFT code's match a calculation with all the electrons."}, "notes": ["Sites are numbered by element in the order of the structure's list, and are given only where an element's atoms differ by 0.05 e or more.", "A Bader charge is not an oxidation state: in a salt it's usually smaller, and in an alloy it also counts how the atoms share the space.", "Our own script averages the atoms' charges, and gives any maximum of the density on a bond between two like atoms of a non-metal or metalloid to those atoms.", "Electrons between the atoms, as in an electride, count as an atom's unless the density has a maximum there.", "The values leave out spin–orbit coupling.", "The remaining notes are on the crystal's structure and ground state.", "r²SCAN can give a metal moments that are too large, or that the real one lacks, and can choose the wrong order."], "caution": "The crystal's structure or ground state is in some doubt; see the notes after the results.", "values": {"mean_charges_e": {"Rb": 0.68, "Au": -1.27, "S": -1.58}, "charges_of_unlike_sites_e": {"Rb1": 0.7, "Rb2": 0.66, "Rb3": 0.63, "Rb4": 0.75, "Rb5": 0.66}, "mean_basin_volumes_Å3": {"Rb": 36.1, "Au": 64.7, "S": 51.1}, "electrons_outside_the_atoms_per_formula_unit": 0.12}, "structure": {"cell": {"a": 5.73, "c": 72.398}, "sites": [["Rb", "6c", 0, 0, 0.0459], ["Rb", "6c", 0, 0, 0.1501], ["Rb", "6c", 0, 0, 0.251], ["Rb", "6c", 0, 0, 0.3467], ["Rb", "6c", 0, 0, 0.4486], ["Au", "6c", 0, 0, 0.2008], ["Au", "6c", 0, 0, 0.3963], ["S", "3a", 0, 0, 0]], "relaxed_in": "r²SCAN", "starting_structure": "a calculated one from the Alexandria database"}, "ground_state": {"method": "r²SCAN", "program": "our DFT code", "energy_above_hull_meV_per_atom": 47, "magnetic_order": "ferromagnetic", "kind_of_order_is_decided_in_this_method": false}, "notes_on_the_results": {"notes": ["The density has maxima away from the nuclei, whose 0.12 electrons per formula unit belong to no atom.", "The basins leave out 2% of the cell, where the density is under 0.001 electrons per bohr³ or belongs to no atom.", "The remaining notes are on the crystal's structure and ground state.", "The magnetic order is undecided, since the lowest states are too close to rank with confidence."]}, "run_times": {"this_property": ["Our DFT code, r²SCAN single point with Bader charges (15 atoms, 169 k-points, spin-polarised): 34 s on 16 vCPUs (AMD EPYC)."]}}